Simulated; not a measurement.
{"formula": "Nb2F13", "space_group": "P-1", "property": "Bader charges", "method": {"name": "r²SCAN+rVV10, with Bader's analysis of the density", "program": "our DFT code", "known_error": "In our tests on over 100 crystals, our DFT code's and VASP's mean charges of an element differed by 0.01 e in the median, and by about 0.3 e at most, in perchlorates, where our DFT code's match a calculation with all the electrons."}, "notes": ["Sites are numbered by element in the order of the structure's list, and are given only where an element's atoms differ by 0.05 e or more.", "A Bader charge is not an oxidation state: in a salt it's usually smaller, and in an alloy it also counts how the atoms share the space.", "Our own script averages the atoms' charges, and gives any maximum of the density on a bond between two like atoms of a non-metal or metalloid to those atoms.", "The remaining notes are on the crystal's structure and ground state.", "Where the moments lie on non-metals, the gap in r²SCAN+rVV10 can be far narrower than a hybrid functional's.", "r²SCAN+rVV10 can choose the wrong magnetic order, or give one to a crystal that really has none."], "caution": "The crystal's structure or ground state is in some doubt; see the notes after the results.", "structure": {"cell": {"a": 5.034, "b": 6.056, "c": 7.068, "alpha": 71.86, "beta": 86.47, "gamma": 79.97}, "sites": [["Nb", "2i", 0.1687, 0.8691, 0.3295], ["F", "1a", 0, 0, 0], ["F", "2i", 0.0395, 0.6239, 0.2887], ["F", "2i", 0.0642, 0.1981, 0.1793], ["F", "2i", 0.1904, 0.0852, 0.5212], ["F", "2i", 0.3445, 0.6729, 0.5556], ["F", "2i", 0.3798, 0.568, 0.9552], ["F", "2i", 0.4896, 0.8694, 0.1917]], "relaxed_in": "r²SCAN+rVV10", "starting_structure": "a calculated one from the Alexandria database"}, "values": {"mean_charges_e": {"Nb": 3.12, "F": -0.48}, "charges_of_unlike_sites_e": {"F1": -0.35, "F2": -0.57, "F3": -0.49, "F4": -0.7, "F5": -0.58, "F6": -0.01, "F7": -0.59}, "mean_basin_volumes_Å3": {"Nb": 8.8, "F": 14.1}}, "ground_state": {"method": "r²SCAN+rVV10", "program": "our DFT code", "energy_above_hull_meV_per_atom": 81, "magnetic_order": "ferromagnetic", "kind_of_order_is_decided_in_this_method": false}, "notes_on_the_results": {"notes": ["The remaining notes are on the crystal's structure and ground state.", "The magnetic order is undecided, since the lowest states are too close to rank with confidence."]}, "run_times": {"this_property": ["Our DFT code, r²SCAN+rVV10 single point with Bader charges (15 atoms, 216 k-points, spin-polarised): 54 s on 16 vCPUs (AMD EPYC)."]}}